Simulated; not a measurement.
{"formula": "NbV14W", "space_group": "Cmmm", "property": "magnetic ground state among collinear orders", "method": {"name": "r²SCAN", "program": "dft", "known_error": "On metals of V to Ni other than oxides and halides in our tests, it told rightly whether a magnet has a net moment or is an antiferromagnet in 82 of 96, made strong magnets' net moments 14% too large on average, and gave moments to 13 of 22 that have no magnetic order. Its competing phases and elements may have used any of our builds. Put on one zero, their energies agreed within 0.13 meV per atom in nine of ten, but about one magnetic run in fifty ended in another state."}, "notes": ["The moments are spins alone, and a site's is that within a sphere whose radius is about 0.4 of its atom's shortest bond.", "A label such as V1 counts that element's sites, in the structure's order.", "The values with spin–orbit coupling rest on a further run, with no atom moved and the spins started along c. All the others leave it out.", "Plain r²SCAN's moments in the antiferromagnetic metals that we tested were about right where the measured ones are large, but 1 to 2 μB too high where those are about 2 μB or less. Plain r²SCAN also gives moments, small or large, to many metals that have no magnetic order."], "caution": "Some of these results are doubtful; see the notes after them.", "values": {"magnetic_order": "antiferromagnetic", "kind_of_order_is_decided_in_this_method": true, "net_moment_μB_per_formula_unit": 0.0, "site_moments_μB": {"V1": [1.01, -1.01], "V3": [0.88, -0.88, 0.0], "V4": [0.99, -0.99, 0.0], "V5": [0.86, -0.86], "V6": [0.75, -0.75], "W": [0.12, -0.12]}, "with_spin_orbit": {"sizes_of_spin_moments_μB": {"V": {"from": 0.0, "to": 1.03}}}, "without_it_on_the_same_k_points": {"sizes_of_spin_moments_μB": {"V": {"from": 0.0, "to": 1.04}}}, "list_of_orders": [{"order": "the ground state's order (spins opposed in all of the V1–V6 pairs at 2.55 Å and all of the V4–V5 pairs at 2.56 Å)", "energy_meV_per_magnetic_atom": -17.0}, {"order": "spins opposed in all of the V1–V6 pairs at 2.55 Å, all of the V2–V6 pairs at 2.56 Å and half of the V4–V5 pairs at 2.56 Å (0.2 to 0.7 μB on only 93% of the V)", "energy_meV_per_magnetic_atom": -0.8}, {"order": "spins opposed in all of the V2–V6 pairs at 2.56 Å (0.2 to 0.6 μB on only 79% of the V)", "energy_meV_per_magnetic_atom": -0.1}, {"order": "spins opposed in all of the V1–V6 pairs at 2.55 Å and all of the V2–V6 pairs at 2.56 Å (0.2 to 0.5 μB on only 5/7 of the V)", "energy_meV_per_magnetic_atom": 0}]}, "structure": {"cell": {"a": 6.097, "b": 8.667, "c": 8.446}, "sites": [["Nb", "2a", 0, 0, 0], ["V", "2c", 0.5, 0, 0.5], ["V", "2d", 0, 0, 0.5], ["V", "4e", 0.25, 0.25, 0], ["V", "4f", 0.25, 0.25, 0.5], ["V", "8n", 0, 0.2514, 0.2567], ["V", "8o", 0.251, 0, 0.2577], ["W", "2b", 0.5, 0, 0]], "relaxed_in": "r²SCAN", "starting_structure": "a calculated one from the Alexandria database"}, "ground_state": {"method": "r²SCAN", "program": "dft", "energy_above_hull_meV_per_atom": 27}, "notes_on_the_results": {"notes": ["By their coarse meshes of k-points, the list's energies can be several meV off.", "Spins are opposed in all of the V1–V6 pairs at 2.55 Å and in all of the V4–V5 pairs at 2.56 Å. The spins form alternating (110) layers, 1.2 to 2.5 Å apart.", "This is the lowest state found from 26 collinear starts. The list's distances and energies, per magnetic atom, are from rougher runs with fewer k-points, on one structure close to the final one. With the two compared states relaxed and with the full k-points, this state lies 12.9 meV per magnetic atom below the state without moments. The atoms that count as magnetic here are 79% of the V.", "In its magnetic order, a distortion strains the crystal by up to 0.6% and shifts atoms by up to 0.02 Å, which is averaged out in the structure that is given."]}}